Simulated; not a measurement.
{"formula": "K3AgF6", "space_group": "P2_1/c", "property": "band gap", "method": {"name": "HSE06, without phonons or spin–orbit coupling", "program": "dft", "known_error": "We have no test on such magnets, and in our tests on 44 magnetic insulators of 3d metals HSE06 missed the measured gap by 0.7 eV on average."}, "notes": ["The least direct gap is taken within one spin.", "Coordinates of k are in the reciprocal axes of the conventional cell.", "The remaining notes are on the crystal's structure and ground state.", "r²SCAN can choose the wrong magnetic order, or give one to a crystal that really has none."], "caution": "The crystal's structure or ground state is in some doubt; see the notes after the results.", "values": {"band_gap_eV": 2.96, "gap_type": "between opposite spins", "valence_top_at": "zone-boundary point k = (0.5, 0, 0)", "conduction_bottom_at": "zone-boundary point k = (0.5, 0.5, −0.5)", "least_direct_gap_eV": 4.0, "least_direct_gap_at": "zone-boundary point k = (0.5, 0.5, −0.5)"}, "structure": {"cell": {"a": 6.149, "b": 6.458, "c": 10.684, "beta": 124.81}, "sites": [["K", "2a", 0, 0, 0], ["K", "4e", 0.2281, 0.0594, 0.7474], ["Ag", "2d", 0.5, 0, 0.5], ["F", "4e", 0.1785, 0.1773, 0.4514], ["F", "4e", 0.2645, 0.7347, 0.4334], ["F", "4e", 0.3879, 0.0495, 0.2786]], "relaxed_in": "r²SCAN", "starting_structure": "a calculated one from the Alexandria database"}, "ground_state": {"method": "r²SCAN", "program": "dft", "energy_above_hull_meV_per_atom": 0, "band_gap_eV": 1.42, "magnetic_order": "ferromagnetic", "kind_of_order_is_decided_in_this_method": false}, "notes_on_the_results": {"notes": ["The valence top is in the majority spin, and the conduction bottom in the other.", "The remaining notes are on the crystal's structure and ground state.", "The magnetic order is undecided, since the lowest states are too close to rank with confidence.", "The gap depends on the order: in r²SCAN and on the same k-points, another state, with opposed spins and no net moment, has a gap that is 0.11 eV wider."]}, "run_times": {"this_property": ["HSE06 single point with band energies (20 atoms, 24 k-points, bands at 5 k-points, spin-polarised): 53 s on 16 vCPUs (AMD EPYC)."]}}